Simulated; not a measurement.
{"formula": "GeSi2O6", "space_group": "C2/c", "property": "point defect", "of": {"defect": "O vacancy", "site": ["O", "8f", 0.1145, 0.1161, 0.5543]}, "method": {"name": "DD-RSH-CAM supercell at one k-point, with the atoms held where r²SCAN left them after a search in PBEsol, and corrected for its size", "program": "VASP 6.6.1, with our DFT code for the band gap and the permittivities, and pydefect 0.10.1 for the correction", "known_error": "Seven anion vacancies' levels were 0.2 eV from measured ones on average."}, "notes": ["Only the nearest neighbours are listed, so longer bonds may be left out.", "In our tests on nine oxides of Zn, Cd or main-group metals, DD-RSH-CAM's gap was always wider than the measured one, by 0.7 eV on average. So this gap may be too wide, and levels may lie nearer one edge or both than is given.", "The remaining notes are on the crystal's structure and ground state.", "The gap in r²SCAN is typically 20 to 30% too narrow, by our tests."], "caution": "Some of these results are doubtful; see the notes after them.", "structure": {"cell": {"a": 10.458, "b": 10.718, "c": 5.202, "beta": 120.38}, "sites": [["Ge", "4e", 0, 0.2088, 0.25], ["Si", "8f", 0.2117, 0.4201, 0.2928], ["O", "8f", 0.1145, 0.1161, 0.5543], ["O", "8f", 0.1092, 0.297, 0.1539], ["O", "8f", 0.1745, 0.4807, 0.5319]], "relaxed_in": "r²SCAN", "starting_structure": "a calculated one from the Alexandria database"}, "values": {"host_band_gap_eV": 9.83, "stable_charges": [2, 0], "further_charges_may_be_stable": true, "transition_levels": [{"charges": "+2/0", "above_valence_band_eV": 4.33, "below_conduction_band_eV": 5.5}]}, "ground_state": {"method": "r²SCAN", "program": "our DFT code", "energy_above_hull_meV_per_atom": 42, "magnetic_order": "none"}, "notes_on_the_results": {"notes": ["Charges from +2 to 0 were calculated, in a supercell of 72 atoms whose images lie 10.5 Å apart. There, at one mean-value k-point, away from Γ, VASP relaxed ten defect structures with PBEsol, and then, with r²SCAN, the best at each charge that the defect held. A relaxation stops, often at its first step in the second functional, once it is predicted to gain under 4 meV more in the first or 8 meV in the second, and that gain is counted. One that runs out of steps may have up to 50 meV left. The size correction (after Kumagai and Oba) uses a static permittivity of 3.7 to 5.1 by axis. Of three sites it is on the one that is lowest at a charge of +2, by 1.52 and 1.58 eV in PBEsol. Its other charges were started only there, and on another site its levels may differ.", "VASP then ran DD-RSH-CAM on three of the defect's structures and on the perfect cell, with the atoms held. Those are the states that were stable in r²SCAN or might become so, and the hybrid hasn't tested any other charge. The valence-band top is the perfect cell's highest level, moved by r²SCAN's step from its k-point to the true top, and the gap of 9.8 eV is DD-RSH-CAM's by our DFT code. DD-RSH-CAM's share of exact exchange falls from 100% at short range to 42% at long range, which is the inverse of the crystal's electronic permittivity, and is half way between at 0.4 Å.", "As the Fermi level rises through the gap, the defect's charge goes from +2 to 0. (+2/0) lies 4.33 eV above the valence-band top and 5.50 eV below the conduction-band bottom. It takes more than one electron at once (negative U), and there the charge +1 lies 0.88 eV higher. No negative state was found to be stable in the gap.", "Counting from the valence-band top, the study from r²SCAN's energies, in HSE06's gap of 6.6 eV, has (+2/0) at 2.30 eV. That puts (+2/0) 4.33 eV below HSE06's conduction-band bottom.", "At a charge of +2, one Si atom nearby moves 1.2 Å away from the site, and then has 4 O at 1.58 to 1.85 Å. At a charge of 0, its nearest Si (at first 1.62 Å away) moves about 0.3 Å inwards, and its nearest Ge (at first 1.74 Å away) moves about 0.25 Å inwards.", "At a charge of 0, DD-RSH-CAM leaves a force of 1.3 eV/Å, net of any in the perfect cell, on an atom, so that state might gain up to some tenths of an eV by relaxing.", "No run was made at a negative charge, since the search stops where PBEsol shows no level of the defect's own for more electrons, so such a state isn't ruled out.", "The remaining notes are on the crystal's structure and ground state.", "The crystal's relaxation moved far from the starting structure."]}, "run_times": {"this_property": ["Our DFT code, r²SCAN DFPT permittivity and Born charges with their ground state (18 atoms, 45 k-points, further k-points of its own for the field's response): 19 s on 16 vCPUs (AMD EPYC).", "Our DFT code, RPA@r²SCAN dielectric matrix at one q-point with its ground state (18 atoms, 3 k-points, 1,049 empty bands, 150 eV screening cutoff): 31 s on 16 vCPUs (Intel Xeon).", "Our DFT code, DD-RSH-CAM single point (18 atoms, 24 k-points): 40 s on 16 vCPUs (Intel Xeon).", "Our DFT code, r²SCAN single point (18 atoms, 45 k-points): 8 s on 4 vCPUs (Intel Xeon 6975P-C).", "Our DFT code, HSE06 single point (18 atoms, 24 k-points): 36 s on 16 vCPUs (AMD EPYC).", "Our DFT code, r²SCAN single point with band energies (18 atoms, 90 k-points, bands at 4 k-points): 16 s on 4 vCPUs (AMD EPYC).", "Our DFT code, r²SCAN DFPT Γ-point phonons, permittivity and Born charges with their ground state (18 atoms, 45 k-points, further k-points of its own for the field's response): 29 s on 16 vCPUs (AMD EPYC).", "pydefect, finite-size charge corrections, 10 runs: 2 to 3 s each on 4 vCPUs, summing to 23 s.", "Its runs, timed or not, include those on the perfect crystal, and the semilocal search for the defect's structures."]}}